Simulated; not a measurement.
{"formula": "C3H3InO6", "space_group": "P6_3", "property": "Bader charges", "method": {"name": "r²SCAN+rVV10, with Bader's analysis of the density", "program": "our DFT code", "known_error": "In our tests on over 100 crystals, our DFT code's and VASP's mean charges of an element differed by 0.01 e in the median, and by about 0.3 e at most, in perchlorates, where our DFT code's match a calculation with all the electrons."}, "notes": ["A Bader charge is not an oxidation state: in a salt it's usually smaller, and in an alloy it also counts how the atoms share the space.", "Our own script averages the atoms' charges, and gives any maximum of the density on a bond between two like atoms of a non-metal or metalloid to those atoms.", "The remaining notes are on the crystal's structure and ground state.", "The gap in r²SCAN+rVV10 is typically 20 to 30% too narrow, by our tests."], "structure": {"cell": {"a": 12.521, "c": 6.734}, "sites": [["In", "6c", 0.0199, 0.3458, 0], ["H", "6c", -0.0148, 0.1419, 0.6744], ["H", "6c", 0.2039, 0.6971, 0.788], ["H", "6c", 0.2197, 0.5382, 0.268], ["C", "6c", 0.0802, 0.2182, 0.6601], ["C", "6c", 0.1251, 0.6066, 0.8239], ["C", "6c", 0.2243, 0.7639, 0.2827], ["O", "6c", 0.0196, 0.5775, 0.7601], ["O", "6c", 0.0477, 0.8485, 0.5531], ["O", "6c", 0.1124, 0.3187, 0.7478], ["O", "6c", 0.1469, 0.5374, 0.9313], ["O", "6c", 0.1555, 0.6815, 0.4043], ["O", "6c", 0.1736, 0.3647, 0.1812]], "relaxed_in": "r²SCAN+rVV10", "starting_structure": "a measured one from the Crystallography Open Database"}, "values": {"mean_charges_e": {"In": 2.06, "H": 0.14, "C": 1.69, "O": -1.26}, "mean_basin_volumes_Å3": {"In": 12.1, "H": 5.4, "C": 6.3, "O": 16.2}}, "ground_state": {"method": "r²SCAN+rVV10", "program": "our DFT code", "energy_above_hull_meV_per_atom": 130, "magnetic_order": "none"}, "notes_on_the_results": {"notes": ["The basins leave out 5% of the cell, where the density is under 0.001 electrons per bohr³."]}, "run_times": {"this_property": ["Our DFT code, r²SCAN+rVV10 single point with Bader charges (78 atoms, 54 k-points): 71 s on 16 vCPUs (AMD EPYC)."]}}